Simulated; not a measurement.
{"film": "amorphous In₂O₃ (in cells of 150 atoms)", "defect": "an oxygen vacancy", "series": "Oxygen vacancies in amorphous In₂O₃ (in cells of 150 atoms), from site to site", "method": "Plane-wave PAW DFT in our DFT code, at the one k-point (¼, ¼, ¼) and at the film's own fixed lattice. r²SCAN found the structures, with the middle of a smooth cutoff at 330 eV in the searches and then at 540 eV. HSE06, DD-PBE0 and HISS are single points at those structures, at 510 eV. DD-PBE0 has 1/ε∞ = 0.238 of exact exchange, by the film's calculated ε∞, and HISS is a double range-separated hybrid. An even number of electrons was relaxed without spin, and then tested for a lower magnetic state in r²SCAN, but in the hybrids only at saddles with a narrow gap. \"HSE06, relaxed\" is no single point, but has each structure converged again in HSE06. At each charge DFT relaxed starting structures about the site, and for a full shell that stayed there a learned potential proposed more. The lowest form at the site was taken, which needn't be the lowest in the cell. Where hops were searched, it then settled, step by step, into any lower minimum that it reaches with its electrons kept, either over less than 0.2 eV or, if that minimum is no hop away, by a way no higher than its lowest hop. Values are for the settled form unless they say otherwise. A vacancy lies at that O site of the perfect film which is left over when all O are matched to those by the least movement, so it can move while trapped electrons stay on some of the same metals. An ionised one often settles at another site, and its main level then includes that move. Annealing, which wasn't done, would let an ionised one find lower sites and the glass close up further about it, and so raise its levels. Where no other start held two electrons, some moved metals or an O by 1 to 3 Å to make room for them, and how fast such a form arises is unknown. A formation energy has the Fermi level at the conduction edge, counts O from ½O₂ and H from ½H₂ at rest, and has Kumagai and Oba's correction for a charge's images. A level (q/q′) is the Fermi level at which those charges tie. Levels are counted from the same method's conduction edge in the perfect cell, with its atoms at rest, so a negative one is in the gap and a positive one in the band. That edge is at Γ, from a 2×2×2 mesh. Electrons that spread over more than a quarter of the atoms are the band's, and give no value. Atoms' shares and charges, lengths and harmonic wavenumbers are r²SCAN's. A free energy adds the ideal gas and three modes for each atom that comes or goes, and no other change in the film's vibrations or edges. To see whether the glass itself had relaxed, each full shell's form was undone, with any missing O put back in the best of up to 25 holes. A form one hop away wasn't, and may include such a gain. It's the end of one of the lowest few hops, and others may end lower. A metal counts as bonded to O and to H within 2.65 and 2.45 Å for In. A bond to O is broken or made if it passes that by 0.15 Å on both sides. Coordinates are in Å from the O, the vacant site, the H or the middle of two H.", "film's_making": "The film is modelled by 6 cubic and periodic cells of 150 atoms, with no surface and no hydrogen of their own. They're fully oxidised (In at +3), so no cation dopes them, and they have no carriers. A learned potential cooled each from a melt, at 30 K/ps from 1,900 to 700 K, at no pressure. 6 more of this film's cells were dropped for beginning to crystallise. r²SCAN relaxed the cells to zero pressure, though a cube keeps a shear stress, mostly of 1 to 2 GPa, and aged them: it put a vacancy (neutral, and +2) or a proton at each O, or a hydride beside each metal atom, relaxed, undid that and relaxed again, and kept forms that were over 0.04 eV lower with no O–O or metal–metal bond. A wider search can still find lower ones. A sputtered or ALD film isn't made so, and its structure may differ.", "known_errors": "A random sample of defects was repeated, across some tens of amorphous oxides of In or Sn with various other cations. At the same structures, 34 r²SCAN levels differed in VASP by 0.03 eV, and 70 formation energies by 0.05 (root mean squares; 2 and 4% of the gap). From each method's conduction edge, 136 levels lay on average 0.53 eV higher in r²SCAN than in the RPA with G₀W₀'s edge, and 0.38 higher in HSE06 (20 and 14% of G₀W₀'s gap). DD-PBE0's and HISS's differed from the RPA's by 2 and 4% of it (root mean squares), though their gaps are 19 and 23% wider. None of those was a one-electron level, or that of a hydroxyl's own search. The following tests are of the same methods in amorphous In–Ga–Zn oxides, and not in this film. At 34 sites r²SCAN's search was repeated with twice the effort and another seed. Of their 60 forms, 49 kept their energy within 0.05 eV. Seven came out lower, by up to 0.4 eV (about 30% of r²SCAN's gap), and four higher, by up to 0.75. Forms in five compositions were relaxed again in cells eight times as large, in r²SCAN at the lower cutoff and with no new search. Some bare vacancies then gave their electrons to the band, and fell by 0.4 to 1.5 eV (30% of r²SCAN's gap or more), so the small cell can hold forms that a film wouldn't. They were all three neutral ones whose filled level lay within 0.3 eV of the conduction edge, three of 13 from there to 0.7, and seven of nine at +1 within 0.6, but none of 13 deeper forms. With electrons kept at the defect, 39 levels moved by 0.05 eV (root mean square; 4% of that gap), and 81 formation energies by 0.06, but 20 others, in which more than five atoms move over 0.5 Å, by 0.18 (15%). Where the ionised vacancy barely stays at its site, how far it settles depends on the search. ", "lab_check": "Nothing that this method gives for defects in this film has been checked against measurements. Against six measured amorphous oxides with Sn or Mg, HSE06's gaps were on average 31% too narrow, and HISS's and DD-PBE0's 12 and 15% off (root mean squares). What follows is of the same method in oxides of In, Ga and Zn alone. We found no measured thermodynamic level or formation energy of this defect in an amorphous film, so those and their trends with composition are unchecked. In crystalline ZnO, each method makes the vacancy deep, with no stable +1 charge, as is observed. Its filled level's depth there was 32% (1.0 eV) less than its absorption peak's energy in HSE06, which misses our bar of 0.8 eV, and 9 to 11% less in DD-PBE0 and HISS. With no bar set, 53 neutral vacancies' filled levels in amorphous InGaZnO₄ were compared with the mean optical depths of states in two sorts of transistor, which were put down to vacancies only by comparison with DFT. On average HSE06's were 17 and 31% too shallow, DD-PBE0's 36 and 13% too deep, and HISS's within 15%. HSE06's gap of amorphous InGaZnO₄ is 21% under measured ones, and DD-PBE0's and HISS's are 8 to 9% over.", "cell": {"atoms": "In60 O90", "side_Å": 12.55, "film's_density_g/cm³": 7.01}, "site": "cell 6, site 144 (In4), an O that was chosen at random, apart from its cell's others", "that_O_in_the_perfect_film": {"its_metals_(and_how_many_O_each_has)": "In at 2.18 Å (6 O), In at 2.21 Å (6 O), In at 2.23 Å (6 O), In at 2.37 Å (6 O)", "Bader_charge_e": -1.32, "electron's_potential_energy_over_the_mean_at_O_eV": -0.13, "atoms_within_3.5_Å_xyz": "O 0.00 0.00 0.00; In 1.84 -0.84 0.80; In -1.17 -1.39 -1.26; In -0.82 1.79 -1.03; In -1.42 0.15 1.89; O -1.98 -1.58 0.75; O 2.54 1.20 0.23; O -2.28 1.58 0.57; O -1.64 0.43 -2.40; O 2.43 -1.10 -1.26; In 1.36 2.33 1.56; In 2.29 1.02 -1.88; O -0.18 3.17 0.35; O 1.68 -0.06 2.82; O 1.26 -2.62 1.65; O -0.48 1.81 2.80; O -0.20 -3.37 -0.60; In -0.76 -3.06 1.50"}, "cell's_gap_eV": {"r²SCAN": 0.96, "HSE06": 1.88, "DD-PBE0": 2.46, "HISS": 2.8, "HSE06, relaxed": 1.97}, "calculated_static_permittivity_in_the_correction": 16.6, "charges": [{"charge": "+2", "starting_structures": "26, of which 8 went to another place or bonding", "has_settled_at_another_O_site": {"its_metals_(and_how_many_O_each_has)": "In at 2.06 Å (6 O), In at 2.12 Å (6 O), In at 2.16 Å (6 O), In at 2.18 Å (6 O)", "Bader_charge_e": -1.28, "electron's_potential_energy_over_the_mean_at_O_eV": -0.44}, "from_the_chosen_site_Å": 2.65, "film's_change": {"furthest_move": "O by 1.45 Å", "move_over_0.5_Å": "4 O", "bonds_broken": "2 In–O", "bonds_made": "3 In–O"}, "atoms_within_3.5_Å_xyz": "O 1.32 0.58 -0.10; In 1.30 -1.37 0.77; O -1.50 0.89 -1.23; In 0.59 0.14 -2.06; In -1.86 -1.11 -0.66; In 0.57 1.85 1.41; O -0.60 -2.54 0.40; O 0.75 0.11 2.68; O 1.70 -1.78 -1.35; O -2.46 -0.83 1.41; O -0.77 -1.36 -2.69; O -0.15 3.17 -0.09; O -1.47 1.89 2.13; In -2.17 2.65 0.16; In -1.45 0.09 3.16", "formation_energy_eV": {"r²SCAN": 1.86, "HSE06": 1.84, "DD-PBE0": 2.36, "HISS": 2.96}, "of_which_the_images'_correction_in_r²SCAN_eV": 0.33, "a_lower_form_one_hop_away": {"hop": "the vacancy moves", "barrier_in_r²SCAN_eV": 0.77, "formation_energy_eV": {"r²SCAN": 0.72, "HSE06": 0.71, "DD-PBE0": 1.23, "HISS": 1.7, "HSE06, relaxed": 0.78}}, "formation_energy_at_the_chosen_site,_before_it_settles_eV": {"r²SCAN": 2.15, "HSE06": 2.24, "DD-PBE0": 2.75, "HISS": 3.47, "HSE06, relaxed": 2.25}, "to_add_for_a_free_energy_eV": {"for its O, against 0.2 bar of O₂": {"100 °C": -0.38}}}, {"charge": "+1", "starting_structures": "1, of which 1 gave electrons to the conduction band", "no_form": "r²SCAN found none here, and the hybrids weren't tried."}, {"charge": "0", "starting_structures": "62, of which 58 gave electrons to the conduction band and 4 went to another place or bonding", "no_form": "r²SCAN found none here, and the hybrids weren't tried."}], "level_(+2/0)_from_the_conduction_edge_eV": "None was found: in r²SCAN no starting structure held further electrons at the defect while that stayed at its site, so there it's a shallow donor.", "notes": ["At charge +2, relaxing in HSE06 led to another structure, with a move of 0.8 Å, so that has no value."], "note_on_the_runs": "A run of rough relaxations has up to four, with the time of all and the steps of the longest.", "run_times": ["rough r²SCAN relaxations of a search, in our DFT code, 40 runs (149 to 150 atoms): 64 to 1,792 s each on 4 vCPUs (AMD EPYC, Intel Xeon).", "relaxations with a learned potential, and not DFT (149 atoms): 6 s on one shared H100.", "r²SCAN relaxation and single point, in our DFT code, 4 runs (149 to 150 atoms): 131 to 456 s each on 8 vCPUs (AMD EPYC, Intel Xeon).", "single points in HSE06, DD-PBE0, HISS, with the search for lower states, in our DFT code, 2 runs (149 atoms): 533 to 848 s each on 16 vCPUs (AMD EPYC, Intel Xeon).", "HSE06 relaxation and single point, in our DFT code, 2 runs (149 atoms): 336 to 479 s each on 16 vCPUs (AMD EPYC, Intel Xeon).", "the molecule O₂ in each method, in our DFT code (2 atoms): 202 s on 8 vCPUs (AMD EPYC).", "r²SCAN force constants by finite differences, in our DFT code (150 atoms): 268 s on 8 vCPUs (Intel Xeon).", "single points in HSE06, DD-PBE0, HISS, with the search for lower states, in our DFT code (150 atoms): 49 s on one H100.", "HSE06 relaxation and single point, in our DFT code (150 atoms): 26 s on one H100.", "single points in r²SCAN, HSE06, DD-PBE0, HISS, with the search for lower states, in our DFT code (150 atoms): 2,131 s on 32 vCPUs (AMD EPYC).", "single points in HSE06, with the search for lower states, in our DFT code (150 atoms): 726 s on 32 vCPUs (AMD EPYC)."]}